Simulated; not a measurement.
{"material": "amorphous Ga₀.₈Al₀.₂O₁.₅ on monolayer MoTe₂", "family": "amorphous insulators on monolayer channels", "design": {"channel": "MoTe2", "host": "Ga", "guest": "Al", "share": 0.2, "nitrogen": 0}, "what": "one cell of amorphous Ga₀.₈Al₀.₂O₁.₅", "formula": "Al10Ga40O75", "method": "Quenched from the melt with the learned potential PET-MAD, which also gave the vibrations, and relaxed with its cell in r²SCAN (our DFT code). The gap with vibrations is from one snapshot, so its difference from the gap at rest is noisy. A gap is at Γ. It passes over one filled level for every 20 anions, and up to as many empty ones that are spread over fewer than ten atoms. The optical permittivity is from r²SCAN in VASP.", "check_against_measurements": {"summary": "This method failed its check, against 20 barriers for holes by photoemission on MoS₂ and WS₂ of one or more layers. A change of insulator was 1.31 eV off (root mean square), where 0.5 was allowed and predicting no change gives 1.28. The values were 1.0 eV off, and the worst, one each of TiO₂ and ZnO, 2.5 eV. Three changes of channel on silica were 0.95 eV off, against 0.57. Six conduction edges by internal photoemission were from 0.4 eV too low to 1.4 eV too high. These figures are from before hydrogen was tethered to the anions in the melt. The channel's gap, which the barrier for electrons subtracts, is unchecked, as are the density, the permittivity and the bonds.", "properties": {}}, "caveats": ["By our own rule, a cell is partly crystallised if its cations' strongest Bragg peak is over half a perfect crystal's. Glassy ones have 0.15 to 0.4 of it, and some lie between.", "The hybrid's gaps of these glasses can miss those of real films by about 2 eV either way. Silica's is 9.9 eV against a measured 8.9 (Afanas'ev and Stesmans, 2000)."], "quench_ps": 13.8, "partly_crystallised": false, "density_g_cm3": 4.508, "optical_permittivity_zz": 3.17, "gap_ev": {"r2scan": 2.879, "hse06": 4.017, "dielectric_dependent_pbe0": 5.42, "dielectric_dependent_pbe0_with_vibrations": 5.243}, "cations": {"Al": {"anions_around": 4.3, "median_bond_angstrom": 1.78}, "Ga": {"anions_around": 4.6, "median_bond_angstrom": 1.9}}, "largest_force_left_ev_angstrom": 0.024, "structure_from_learned_potential": {"lattice_angstrom": [[11.642, 0.0, 0.0], [0.0, 11.642, 0.0], [0.0, 0.0, 11.642]], "sites_fractional": [["Ga", 0.7462, 0.2274, 0.8195], ["O", 0.3956, 0.4602, 0.3893], ["O", 0.5896, 0.2546, 0.0806], ["O", 0.988, 0.078, 0.3451], ["Ga", 0.2257, 0.3904, 0.7451], ["Al", 0.9586, 0.5001, 0.366], ["O", 0.0387, 0.4716, 0.4925], ["Ga", 0.424, 0.7774, 0.2237], ["Ga", 0.3455, 0.8869, 0.6589], ["Ga", 0.0312, 0.0698, 0.5071], ["Ga", 0.0241, 0.8239, 0.9776], ["O", 0.1771, 0.5402, 0.7809], ["O", 0.1808, 0.0553, 0.4524], ["O", 0.3829, 0.8001, 0.072], ["O", 0.8876, 0.6519, 0.6807], ["Ga", 0.5658, 0.6081, 0.8775], ["Ga", 0.8513, 0.2234, 0.5603], ["O", 0.7201, 0.6146, 0.8372], ["Ga", 0.311, 0.1482, 0.7278], ["Ga", 0.2302, 0.9199, 0.3862], ["O", 0.4805, 0.0176, 0.0499], ["Ga", 0.9865, 0.0783, 0.974], ["O", 0.6044, 0.0637, 0.2542], ["O", 0.0265, 0.0353, 0.6767], ["O", 0.8157, 0.9258, 0.2988], ["O", 0.3202, 0.6118, 0.6025], ["O", 0.8819, 0.4967, 0.05], ["Ga", 0.3183, 0.6275, 0.7729], ["O", 0.5413, 0.4623, 0.9385], ["O", 0.1765, 0.2389, 0.7516], ["Ga", 0.2491, 0.1555, 0.3201], ["O", 0.0877, 0.8596, 0.3169], ["O", 0.3905, 0.2362, 0.6169], ["Ga", 0.3261, 0.7123, 0.468], ["O", 0.6026, 0.3064, 0.2967], ["O", 0.8159, 0.2439, 0.2438], ["O", 0.6783, 0.0978, 0.8785], ["O", 0.2198, 0.4113, 0.2225], ["O", 0.1457, 0.1845, 0.1982], ["Ga", 0.9809, 0.2043, 0.2445], ["Ga", 0.5729, 0.8124, 0.547], ["O", 0.3211, 0.7998, 0.331], ["O", 0.8893, 0.7324, 0.9603], ["Ga", 0.4463, 0.0676, 0.193], ["Ga", 0.8511, 0.5857, 0.9224], ["Ga", 0.5447, 0.8557, 0.0331], ["Ga", 0.5194, 0.0628, 0.8998], ["Al", 0.8034, 0.5418, 0.1723], ["Al", 0.7541, 0.7079, 0.7196], ["Ga", 0.0369, 0.6241, 0.7596], ["O", 0.9624, 0.5, 0.8475], ["O", 0.4373, 0.4473, 0.1277], ["O", 0.7772, 0.8555, 0.753], ["O", 0.5615, 0.8507, 0.2067], ["O", 0.3894, 0.2159, 0.2148], ["O", 0.816, 0.4845, 0.3126], ["Al", 0.8186, 0.79, 0.0872], ["O", 0.3443, 0.5863, 0.9384], ["O", 0.9998, 0.223, 0.9036], ["Ga", 0.8155, 0.9324, 0.4628], ["Al", 0.6613, 0.9252, 0.2892], ["O", 0.4914, 0.9156, 0.6251], ["O", 0.2349, 0.6185, 0.1512], ["O", 0.8899, 0.9913, 0.8781], ["O", 0.7169, 0.8889, 0.0381], ["Al", 0.4931, 0.3218, 0.1924], ["Al", 0.9516, 0.3766, 0.9573], ["O", 0.3731, 0.4056, 0.7982], ["Ga", 0.2097, 0.2971, 0.1085], ["Ga", 0.49, 0.3195, 0.7188], ["O", 0.1046, 0.9691, 0.9502], ["O", 0.5711, 0.6867, 0.0139], ["O", 0.0739, 0.3863, 0.0515], ["O", 0.6735, 0.4742, 0.1244], ["Ga", 0.6587, 0.3722, 0.9947], ["O", 0.0899, 0.6713, 0.6138], ["Ga", 0.5012, 0.583, 0.5955], ["O", 0.2453, 0.2734, 0.4206], ["Ga", 0.077, 0.7027, 0.3266], ["Ga", 0.1032, 0.3288, 0.4622], ["O", 0.9553, 0.8517, 0.1213], ["Ga", 0.1842, 0.8824, 0.8365], ["Ga", 0.7447, 0.3496, 0.3517], ["O", 0.298, 0.7868, 0.7778], ["O", 0.0158, 0.5777, 0.2389], ["Ga", 0.3374, 0.5164, 0.2564], ["O", 0.8652, 0.2232, 0.7176], ["Al", 0.3865, 0.4347, 0.9547], ["Al", 0.9545, 0.7082, 0.5564], ["O", 0.7998, 0.3232, 0.9418], ["Ga", 0.7298, 0.9429, 0.8848], ["O", 0.6526, 0.6911, 0.613], ["Ga", 0.1718, 0.5549, 0.5444], ["O", 0.0188, 0.2275, 0.556], ["O", 0.4637, 0.6274, 0.2425], ["O", 0.9476, 0.6593, 0.4166], ["O", 0.484, 0.6962, 0.4803], ["Ga", 0.5509, 0.5737, 0.1246], ["O", 0.261, 0.8455, 0.5313], ["O", 0.2223, 0.4067, 0.5854], ["Ga", 0.0231, 0.1846, 0.7428], ["O", 0.8537, 0.0703, 0.5244], ["O", 0.7686, 0.6832, 0.1737], ["O", 0.0034, 0.3407, 0.33], ["O", 0.63, 0.3218, 0.7838], ["Ga", 0.9673, 0.9597, 0.2382], ["O", 0.496, 0.4267, 0.5916], ["O", 0.2017, 0.6261, 0.4001], ["O", 0.265, 0.9981, 0.743], ["Al", 0.284, 0.6939, 0.0289], ["O", 0.6613, 0.8928, 0.4415], ["O", 0.4369, 0.1665, 0.8216], ["Ga", 0.6783, 0.1897, 0.1996], ["O", 0.916, 0.8552, 0.5592], ["O", 0.1642, 0.753, 0.9633], ["O", 0.48, 0.6292, 0.7512], ["O", 0.5624, 0.9069, 0.879], ["Ga", 0.1182, 0.5062, 0.1461], ["O", 0.3008, 0.3179, 0.9895], ["Ga", 0.9304, 0.9153, 0.731], ["Ga", 0.3639, 0.3595, 0.5052], ["O", 0.7634, 0.3307, 0.5006], ["O", 0.0374, 0.8059, 0.7955], ["O", 0.948, 0.0885, 0.1262], ["O", 0.3288, 0.0198, 0.2896]]}, "structure_after_r2scan": {"lattice_angstrom": [[11.706, -0.015, -0.099], [-0.015, 11.602, 0.123], [-0.099, 0.123, 11.553]], "sites_fractional": [["Ga", 0.7553, 0.2351, 0.8182], ["O", 0.4053, 0.4244, 0.3683], ["O", 0.6038, 0.2256, 0.0413], ["O", 0.9832, 0.0739, 0.3469], ["Ga", 0.228, 0.3874, 0.7541], ["Al", 0.9574, 0.4999, 0.3651], ["O", 0.0442, 0.4696, 0.4908], ["Ga", 0.4259, 0.7742, 0.2242], ["Ga", 0.351, 0.8856, 0.6628], ["Ga", 0.0305, 0.0655, 0.5091], ["Ga", 0.0213, 0.8302, 0.9742], ["O", 0.1772, 0.5385, 0.777], ["O", 0.1777, 0.0516, 0.4523], ["O", 0.3805, 0.8011, 0.0723], ["O", 0.8908, 0.6547, 0.6747], ["Ga", 0.5702, 0.6158, 0.8796], ["Ga", 0.8518, 0.224, 0.5558], ["O", 0.7226, 0.6161, 0.8368], ["Ga", 0.3182, 0.1475, 0.7392], ["Ga", 0.2316, 0.918, 0.3854], ["O", 0.4736, 0.0202, 0.0568], ["Ga", 0.9875, 0.0792, 0.9709], ["O", 0.6022, 0.0664, 0.2547], ["O", 0.0278, 0.0348, 0.6794], ["O", 0.8148, 0.9262, 0.2938], ["O", 0.3225, 0.6112, 0.6032], ["O", 0.8845, 0.4992, 0.053], ["Ga", 0.3207, 0.6241, 0.7753], ["O", 0.5353, 0.4723, 0.9444], ["O", 0.1812, 0.2352, 0.7527], ["Ga", 0.2468, 0.1527, 0.326], ["O", 0.0918, 0.856, 0.3165], ["O", 0.3978, 0.233, 0.6244], ["Ga", 0.3302, 0.7143, 0.472], ["O", 0.6013, 0.3071, 0.2815], ["O", 0.8091, 0.238, 0.2383], ["O", 0.6877, 0.0997, 0.8601], ["O", 0.2163, 0.4144, 0.2245], ["O", 0.1425, 0.1848, 0.2047], ["Ga", 0.9747, 0.2029, 0.2431], ["Ga", 0.5758, 0.8102, 0.5415], ["O", 0.3205, 0.7957, 0.3293], ["O", 0.8881, 0.7376, 0.9583], ["Ga", 0.4441, 0.0716, 0.1994], ["Ga", 0.8542, 0.5893, 0.9247], ["Ga", 0.5417, 0.8589, 0.0336], ["Ga", 0.5378, 0.0892, 0.9244], ["Al", 0.7965, 0.5392, 0.1685], ["Al", 0.7582, 0.7067, 0.7159], ["Ga", 0.0398, 0.6282, 0.7583], ["O", 0.9654, 0.5066, 0.8498], ["O", 0.4315, 0.4354, 0.1269], ["O", 0.776, 0.8555, 0.7472], ["O", 0.5622, 0.8467, 0.2078], ["O", 0.3821, 0.2172, 0.2245], ["O", 0.8155, 0.4821, 0.3105], ["Al", 0.8197, 0.7918, 0.0872], ["O", 0.3379, 0.5875, 0.9435], ["O", 0.0006, 0.2244, 0.899], ["Ga", 0.8164, 0.9368, 0.4577], ["Al", 0.6614, 0.9273, 0.2846], ["O", 0.4943, 0.9087, 0.6218], ["O", 0.2212, 0.6242, 0.1514], ["O", 0.8919, 0.9832, 0.8803], ["O", 0.7181, 0.8921, 0.0385], ["Al", 0.4587, 0.3441, 0.251], ["Al", 0.9503, 0.3781, 0.9567], ["O", 0.3753, 0.4126, 0.8027], ["Ga", 0.2068, 0.2963, 0.1122], ["Ga", 0.4902, 0.3217, 0.7313], ["O", 0.1058, 0.9728, 0.9448], ["O", 0.5678, 0.6892, 0.0172], ["O", 0.066, 0.3787, 0.0581], ["O", 0.6715, 0.4696, 0.1164], ["Ga", 0.6527, 0.3673, 0.9805], ["O", 0.0938, 0.6718, 0.6088], ["Ga", 0.509, 0.5844, 0.6015], ["O", 0.2449, 0.2704, 0.4275], ["Ga", 0.0837, 0.6982, 0.3181], ["Ga", 0.1031, 0.3258, 0.4603], ["O", 0.9579, 0.8509, 0.1213], ["Ga", 0.1857, 0.8819, 0.8361], ["Ga", 0.7449, 0.3437, 0.3427], ["O", 0.2964, 0.7835, 0.7775], ["O", 0.0171, 0.5745, 0.239], ["Ga", 0.3169, 0.5316, 0.2696], ["O", 0.8688, 0.2318, 0.7134], ["Al", 0.3828, 0.4359, 0.9649], ["Al", 0.9597, 0.7123, 0.5507], ["O", 0.8047, 0.3283, 0.9406], ["Ga", 0.7273, 0.9432, 0.88], ["O", 0.6539, 0.6856, 0.611], ["Ga", 0.1752, 0.5519, 0.5488], ["O", 0.0198, 0.2249, 0.556], ["O", 0.4531, 0.6191, 0.2375], ["O", 0.9556, 0.659, 0.413], ["O", 0.4865, 0.6916, 0.4766], ["Ga", 0.5399, 0.5598, 0.1166], ["O", 0.2657, 0.8456, 0.5321], ["O", 0.23, 0.4051, 0.59], ["Ga", 0.0263, 0.1861, 0.7394], ["O", 0.852, 0.0701, 0.5276], ["O", 0.7722, 0.6828, 0.1725], ["O", 0.9984, 0.337, 0.3311], ["O", 0.6311, 0.3311, 0.8017], ["Ga", 0.9674, 0.9585, 0.2367], ["O", 0.4955, 0.428, 0.5949], ["O", 0.2166, 0.6111, 0.3933], ["O", 0.2724, 0.9971, 0.7449], ["Al", 0.2799, 0.6971, 0.0296], ["O", 0.6634, 0.893, 0.4385], ["O", 0.4417, 0.1788, 0.8345], ["Ga", 0.6674, 0.1941, 0.1834], ["O", 0.9214, 0.8591, 0.553], ["O", 0.1614, 0.7585, 0.9619], ["O", 0.4814, 0.6351, 0.7529], ["O", 0.5614, 0.9234, 0.8846], ["Ga", 0.1106, 0.5039, 0.1417], ["O", 0.2816, 0.3268, 0.9834], ["Ga", 0.9292, 0.9153, 0.7296], ["Ga", 0.3651, 0.3531, 0.5133], ["O", 0.7587, 0.3263, 0.4951], ["O", 0.0384, 0.8052, 0.7901], ["O", 0.9509, 0.0886, 0.1237], ["O", 0.3292, 0.0185, 0.2959]]}, "run_times": ["r²SCAN and HSE06 on the channel in our DFT code, 2 runs (3 to 12 atoms): 17 to 235 s each on 16 vCPUs (AMD EPYC, Intel Xeon).", "melt, quench and vibrations of the glass with PET-MAD, 6 runs (125 atoms): 2,249 to 2,821 s each on 4 vCPUs (AMD EPYC).", "r²SCAN relaxation of the glass in our DFT code, 6 runs (125 atoms): 115 to 425 s each on 16 vCPUs (AMD EPYC, Intel Xeon).", "levels of the glass in our DFT code, once with HSE06 and twice with dielectric-dependent PBE0, 6 runs (125 atoms): 427 to 849 s each on 16 vCPUs (AMD EPYC, Intel Xeon).", "melt and quench of the film with PET-MAD, 16 runs (187 atoms): 1,332 to 4,235 s each on 4 vCPUs (AMD EPYC, Intel Xeon).", "relaxation of the sheet on the film with PET-MAD and D3, 16 runs (223 atoms): 534 to 2,017 s each on 4 vCPUs (AMD EPYC).", "r²SCAN+rVV10 relaxation of the stack in our DFT code, 16 runs (223 atoms): 117 to 391 s each on 16 vCPUs (AMD EPYC, Intel Xeon)."]}